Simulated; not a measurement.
{"formula": "Zr2Se2S", "space_group": "C2/c", "property": "band gap", "method": {"name": "HSE06, without phonons or spin–orbit coupling", "program": "dft", "known_error": "In our tests HSE06 closed several narrow gaps, of up to 0.3 eV, and an optical one of 0.75 eV. A zero can also be false where the real crystal has a lower symmetry."}, "notes": ["The calculation keeps the crystal's symmetry, so it could miss a gap that needs orbitals or charges to order, or atoms to pair."], "values": {"band_gap_eV": 0.0}, "structure": {"cell": {"a": 6.473, "b": 11.337, "c": 6.448, "beta": 108.86}, "sites": [["Zr", "8f", 0.2325, 0.0781, 0.0047], ["Se", "4e", 0, 0.4087, 0.25], ["Se", "4e", 0, 0.748, 0.25], ["S", "4e", 0, 0.0857, 0.25]], "relaxed_in": "r²SCAN", "starting_structure": "a calculated one from the Alexandria database"}, "ground_state": {"method": "r²SCAN", "program": "dft", "energy_above_hull_meV_per_atom": 60, "band_gap_eV": 0.0, "magnetic_order": "none"}, "notes_on_the_results": {"notes": ["The remaining notes are on the crystal's structure and ground state.", "Another structure of this formula, one from Alexandria in space group Immm, lies 18 meV per atom below the crystal."]}, "run_times": {"this_property": ["HSE06 single point with band energies (10 atoms, 80 k-points, bands at 12 k-points): 43 s on 16 vCPUs (Intel Xeon)."]}}